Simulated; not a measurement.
{"formula": "Hf2Rh2SbAs", "space_group": "Pm", "property": "electric field gradients and quadrupole couplings", "method": {"name": "r²SCAN", "program": "dft", "known_error": "In our tests on 74 crystals, 83 quadrupole couplings of various elements lay typically 10% from the measured ones, and within 25% four times in five, though small ones can be far off."}, "notes": ["The gradients are for atoms at rest. Vzz is the tensor's principal value of largest size. A coupling is the size of eQVzz/h, for the isotope's tabulated quadrupole moment Q (Stone, IAEA, INDC(NDS)-0833, 2021). A site's number counts its element's sites in the structure's order.", "Spin–orbit coupling is left out, which can move the gradients at and beside Hf and Sb. In our tests it moved some heavy elements' by next to nothing, and Bi's in Bi₂Se₃ by over half."], "caution": "Some of these results are doubtful; see the notes after them.", "structure": {"cell": {"a": 10.668, "b": 4.356, "c": 10.671, "beta": 109.49}, "sites": [["Hf", "1a", 0, 0, 0], ["Hf", "1a", 0.2431, 0, 0.7516], ["Hf", "1a", 0.4938, 0, 0.4886], ["Hf", "1a", 0.7483, 0, 0.247], ["Hf", "1b", 0.1208, 0.5, 0.3655], ["Hf", "1b", 0.3688, 0.5, 0.1232], ["Hf", "1b", 0.6267, 0.5, 0.8769], ["Hf", "1b", 0.869, 0.5, 0.6212], ["Rh", "1a", 0.2441, 0, 0.9992], ["Rh", "1a", 0.4968, 0, 0.7473], ["Rh", "1a", 0.7417, 0, 0.4922], ["Rh", "1a", 0.9974, 0, 0.2436], ["Rh", "1b", 0.1198, 0.5, 0.6255], ["Rh", "1b", 0.3693, 0.5, 0.3664], ["Rh", "1b", 0.6256, 0.5, 0.1268], ["Rh", "1b", 0.877, 0.5, 0.8765], ["Sb", "1a", 0.4968, 0, 0.9988], ["Sb", "1a", 0.7471, 0, 0.747], ["Sb", "1a", 0.9963, 0, 0.4962], ["Sb", "1b", 0.3708, 0.5, 0.6214], ["As", "1a", 0.2454, 0, 0.2452], ["As", "1b", 0.1211, 0.5, 0.8738], ["As", "1b", 0.6204, 0.5, 0.3701], ["As", "1b", 0.8731, 0.5, 0.1223]], "relaxed_in": "r²SCAN", "starting_structure": "a calculated one from the Open Quantum Materials Database"}, "values": {"sites": {"Hf1": {"Vzz_1e21_V_per_m2": -2.8, "asymmetry": 0.41, "isotope": "177Hf", "quadrupole_coupling_size_MHz": 228, "highest_NQR_line_MHz": 48.0}, "Hf2": {"Vzz_1e21_V_per_m2": -3.52, "asymmetry": 0.25, "isotope": "177Hf", "quadrupole_coupling_size_MHz": 287, "highest_NQR_line_MHz": 61.1}, "Hf3": {"Vzz_1e21_V_per_m2": 2.79, "asymmetry": 0.28, "isotope": "177Hf", "quadrupole_coupling_size_MHz": 227, "highest_NQR_line_MHz": 48.3}, "Hf4": {"Vzz_1e21_V_per_m2": -6.22, "asymmetry": 0.03, "isotope": "177Hf", "quadrupole_coupling_size_MHz": 507, "highest_NQR_line_MHz": 109}, "Hf5": {"Vzz_1e21_V_per_m2": 3.45, "asymmetry": 0.08, "isotope": "177Hf", "quadrupole_coupling_size_MHz": 281, "highest_NQR_line_MHz": 60.2}, "Hf6": {"Vzz_1e21_V_per_m2": 2.78, "asymmetry": 0.49, "isotope": "177Hf", "quadrupole_coupling_size_MHz": 226, "highest_NQR_line_MHz": 47.3}, "Hf7": {"Vzz_1e21_V_per_m2": -3.15, "asymmetry": 0.84, "isotope": "177Hf", "quadrupole_coupling_size_MHz": 257, "highest_NQR_line_MHz": 50.8}, "Hf8": {"Vzz_1e21_V_per_m2": 5.96, "asymmetry": 0.05, "isotope": "177Hf", "quadrupole_coupling_size_MHz": 486, "highest_NQR_line_MHz": 104}, "Rh1": {"Vzz_1e21_V_per_m2": -0.91, "asymmetry": 0.73}, "Rh2": {"Vzz_1e21_V_per_m2": 1.06, "asymmetry": 0.66}, "Rh3": {"Vzz_1e21_V_per_m2": -0.6, "asymmetry": 0.74}, "Rh4": {"Vzz_1e21_V_per_m2": -0.81, "asymmetry": 0.33}, "Rh5": {"Vzz_1e21_V_per_m2": 1.67, "asymmetry": 0.33}, "Rh6": {"Vzz_1e21_V_per_m2": -1.35, "asymmetry": 0.26}, "Rh7": {"Vzz_1e21_V_per_m2": 1.66, "asymmetry": 0.18}, "Rh8": {"Vzz_1e21_V_per_m2": 0.67, "asymmetry": 0.83}, "Sb1": {"Vzz_1e21_V_per_m2": -0.42, "asymmetry": 0.35, "isotope": "121Sb", "quadrupole_coupling_size_MHz": 5.51, "highest_NQR_line_MHz": 1.61}, "Sb2": {"Vzz_1e21_V_per_m2": 2.19, "asymmetry": 0.66, "isotope": "121Sb", "quadrupole_coupling_size_MHz": 28.8, "highest_NQR_line_MHz": 8.04}, "Sb3": {"Vzz_1e21_V_per_m2": 1.52, "asymmetry": 0.25, "isotope": "121Sb", "quadrupole_coupling_size_MHz": 20.0, "highest_NQR_line_MHz": 5.93}, "Sb4": {"Vzz_1e21_V_per_m2": 1.75, "asymmetry": 0.78, "isotope": "121Sb", "quadrupole_coupling_size_MHz": 23.0, "highest_NQR_line_MHz": 6.31}, "As1": {"Vzz_1e21_V_per_m2": -0.96, "asymmetry": 0.83, "Vzz_axis": "at 18° to its shortest bond (to Rh)", "isotope": "75As", "quadrupole_coupling_size_MHz": 7.19, "highest_NQR_line_MHz": 3.98}, "As2": {"Vzz_1e21_V_per_m2": -1.58, "asymmetry": 0.41, "Vzz_axis": "towards a neighbouring Rh", "isotope": "75As", "quadrupole_coupling_size_MHz": 11.8, "highest_NQR_line_MHz": 6.09}, "As3": {"Vzz_1e21_V_per_m2": -1.37, "asymmetry": 0.75, "Vzz_axis": "towards a neighbouring Rh", "isotope": "75As", "quadrupole_coupling_size_MHz": 10.3, "highest_NQR_line_MHz": 5.63}, "As4": {"Vzz_1e21_V_per_m2": -1.24, "asymmetry": 0.1, "Vzz_axis": "at 40° to its shortest bond (to Rh)", "isotope": "75As", "quadrupole_coupling_size_MHz": 9.34, "highest_NQR_line_MHz": 4.68}}}, "ground_state": {"method": "r²SCAN", "program": "dft", "energy_above_hull_meV_per_atom": 17, "magnetic_order": "none"}, "notes_on_the_results": {"notes": ["By Löwdin's projections, As2's p orbital along the axis of Vzz holds 1.27 electrons, and the two across it 1.26 each on average; As3's p orbital along the axis of Vzz holds 1.27 electrons, and the two across it 1.26 each on average; As4's p orbital along the axis of Vzz holds 1.27 electrons, and the two across it 1.26 each on average. These counts move charge from anions to cations, so they compare only between sites with like neighbours, and to about 0.03 electron. In our tests an imbalance of under 0.2 electron followed the gradient poorly.", "Where the asymmetry is near 1, Vzz's sign and axis say little.", "The remaining notes are on the crystal's structure and ground state.", "Without spin–orbit coupling, a narrow gap in r²SCAN of a compound of Sb, Te, Hg or Tl can be too wide as well as too narrow."]}, "run_times": {"this_property": ["r²SCAN single point with electric field gradients (24 atoms, 84 k-points): 43 s on 16 vCPUs (AMD EPYC).", "r²SCAN single point (24 atoms, 84 k-points): 57 s on 16 vCPUs (AMD EPYC).", "Together these used 27 vCPU-minutes."]}}